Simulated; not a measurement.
{"material": "amorphous Si₆₁Ca₃₉ oxynitride with 45% N", "nominal_atomic_percent": {"Ca": 16.85, "N": 25.56, "O": 31.23, "Si": 26.36}, "how_its_cells_were_made": "The learned potential PET-MAD-S 1.6 cooled 6 melts of about 102 atoms (starting temperature 3400 to 4100 K) at 75 to 91 K/ps, with its pressure corrected to DFT's, to 45% of their starting temperature, and then to 300 K in a few ps. VASP, in r²SCAN+rVV10 without spin, then relaxed each glass's atoms and volume at 0 K. Springs kept the hot anions from pairing. So fast a quench leaves more disorder than a real glass has, and the composition may really crystallise or unmix.", "cell": "Number 5 of 6. One cell's values scatter about the glass's.", "atoms_in_the_cell": {"Ca": 17, "N": 26, "O": 32, "Si": 27}, "structure": {"method": "A learned potential's quench, last relaxed in r²SCAN+rVV10 by our DFT code.", "cubic_cell_side_angstrom": 11.1, "positions_angstrom": {"Ca": [[8.28, 6.98, 7.47], [6.8, 10.63, 6.78], [0.35, 8.1, 8.84], [6.34, 9.37, 0.89], [8.79, 6.81, 0.22], [6.78, 6.69, 3.08], [10.1, 3.94, 2.66], [9.83, 8.57, 3.33], [1.81, 6.88, 5.61], [10.28, 9.6, 6.28], [9.28, 2.88, 5.91], [1.47, 1.11, 7.39], [6.01, 4.81, 6.25], [0.96, 0.93, 2.61], [2.39, 5.36, 9.54], [4.27, 10.86, 9.18], [4.75, 1.47, 3.74]], "N": [[5.81, 9.76, 4.67], [10.47, 8.37, 1.03], [1.11, 3.37, 1.88], [4.57, 7.1, 9.62], [9.37, 0.14, 1.1], [2.92, 5.28, 3.04], [1.56, 10.11, 0.98], [2.58, 2.73, 4.2], [9.53, 1.73, 3.53], [3.12, 0.83, 0.68], [3.44, 5.07, 5.72], [4.15, 9.41, 0.09], [9.35, 1.97, 9.81], [8.18, 8.97, 10.7], [1.8, 7.81, 10.52], [7.17, 2.87, 9.55], [0.32, 4.52, 10.41], [3.84, 6.62, 0.77], [10.79, 4.99, 5.27], [8.34, 2.74, 1.31], [3.97, 10.27, 2.8], [4.22, 7.37, 3.57], [8.53, 10.45, 4.85], [10.19, 10.37, 9.94], [2.66, 3.32, 10.59], [0.52, 1.53, 0.06]], "O": [[7.59, 8.87, 2.77], [9.12, 6.1, 3.32], [10.99, 10.44, 3.9], [7.59, 0.04, 9.13], [1.23, 8.91, 6.88], [7.15, 0.41, 2.72], [10.57, 0.86, 5.96], [1.29, 3.5, 6.69], [5.0, 2.14, 10.58], [1.76, 7.67, 2.17], [3.19, 10.76, 7.1], [3.04, 9.06, 5.06], [5.71, 9.25, 8.29], [6.07, 6.76, 7.38], [3.94, 2.99, 1.94], [5.05, 3.58, 8.13], [10.13, 4.29, 7.91], [5.68, 2.55, 5.65], [5.47, 4.71, 10.52], [3.6, 8.02, 7.34], [8.8, 4.63, 10.46], [1.02, 6.01, 7.57], [3.34, 2.34, 6.72], [5.63, 5.13, 4.08], [5.45, 1.02, 7.85], [8.81, 9.13, 7.9], [1.96, 0.05, 9.35], [8.11, 1.66, 7.2], [9.8, 6.53, 9.22], [8.17, 5.39, 5.76], [9.76, 7.52, 5.48], [6.54, 6.77, 0.73]], "Si": [[8.54, 1.28, 2.17], [4.94, 2.26, 7.04], [2.69, 3.51, 5.7], [0.25, 4.77, 6.85], [2.81, 9.31, 6.66], [5.25, 6.24, 11.0], [3.14, 6.78, 2.29], [10.14, 0.83, 10.74], [8.59, 9.86, 9.32], [10.14, 4.93, 9.48], [8.0, 1.61, 8.77], [1.1, 3.27, 0.15], [9.46, 5.99, 4.94], [5.61, 3.34, 9.66], [3.32, 10.32, 1.28], [3.48, 7.93, 10.73], [1.71, 0.33, 10.9], [8.37, 3.06, 10.77], [5.07, 7.79, 8.11], [7.23, 10.13, 3.81], [4.33, 9.14, 4.01], [2.54, 3.63, 2.75], [3.68, 2.4, 0.41], [1.06, 8.46, 0.84], [9.87, 0.38, 4.52], [4.12, 5.62, 4.24], [9.57, 9.64, 0.37]]}}, "density": {"method": "The volume that VASP's r²SCAN+rVV10 gave after the learned potential's quench.", "known_error": "It was 4% from the measured density (root mean square) in 45 oxide glasses and dense films.", "g_per_cm3": 2.81}, "thermal_conductivity": {"method": "Calculated by the harmonic theory of Allen and Feldman, in r²SCAN+rVV10 without spin, by our plane-wave PAW DFT code. That relaxed the cell's atoms again at its volume, to 0.003 eV/Å, and found its force constants by perturbation theory, at 500 eV and Γ. They were interpolated to 4×4×4 wavevectors, with the long-ranged forces of the Born charges. A mode's diffusivity sums its couplings to the others by the heat flux, and we gave that sum's delta function a Gaussian's standard deviation of 1.4 meV, which is four spacings of the lower half of the modes. The modes have Bose–Einstein statistics, and the structure is frozen at every temperature. Anharmonicity, the long free paths of sound waves, any electrons' heat and a film's interfaces are left out.", "known_error": "It usually reads low, and it failed its check on films. For about 55 bulk oxide glasses at room temperature, it gave a median 0.8 of the measured value, and 0.65 to 1.1 for eight in ten. About a quarter of those were measured as diffusivities, which we multiplied by our own heat capacities. For 19 oxide and nitride films the median was 0.8 too, but that range was 0.5 to 1.6, and it predicted the changes between one laboratory's films no better than assuming none. In–Zn and In–Ga–Zn oxides read 0.45 to 0.75, and no oxide of Hf or Zr could be checked. Other temperatures are nearly unchecked, and the cold values can be much lower still, as Si₃N₄'s was at 100 K.", "at_300_k_w_per_m_k": 0.925, "along_x_y_and_z_at_300_k_w_per_m_k": [0.867, 0.951, 0.957], "by_temperature_w_per_m_k": {"100 K": 0.473, "150 K": 0.656, "200 K": 0.778, "250 K": 0.863, "300 K": 0.925, "400 K": 1.01, "500 K": 1.05, "600 K": 1.09}}, "dielectric_response": {"method": "Perturbation theory in r²SCAN+rVV10 by our DFT code, on a shifted 2×2×2 mesh, with the ions' part from the harmonic modes at Γ. One soft mode can dominate that part in a cell.", "known_error": "These weren't themselves checked against measurements. In 356 oxide cells both constants were a median 2% above those of a method in VASP, whose static constant erred by about 25% against measured oxides. That one was 1.6 to 1.8 times too high for five of nine films with much La or Zr, and only 0.4 to 0.6 of the four highest measured constants, those of Nb₂O₅, SrTa₂O₆, LaLuO₃ and a bismuth borate.", "electronic_dielectric_constant": 3.2, "static_dielectric_constant": 9.93, "mean_born_charges_e": {"Ca": 2.39, "N": -2.26, "O": -1.94, "Si": 2.97}}, "run_times": ["r²SCAN+rVV10 relaxation, perturbation theory with a field and Allen–Feldman sums in our DFT code (102 atoms): 498 s on 16 vCPUs (AMD EPYC)."]}